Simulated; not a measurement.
{"material": "MgPd on 4H-SiC(000-1)", "family": "contacts to silicon carbide", "design": {"semiconductor": "4H-SiC", "face": "(000-1)", "contact": "MgPd"}, "name": "MgPd on 4H-SiC(000-1)", "semiconductor": "4H-SiC", "semiconductor_face": "(000-1)", "contact": "MgPd", "contact_structure": "relaxed from COD 1538006", "contact_space_group": "Pm-3m", "spin": "none, so any magnetic order is left out", "terminating_element": null, "segregated_element": null, "method": "Periodic cells of alternating semiconductor and contact, each with two interfaces and its own orientation of the contact, which takes the strain. The learned potential PET-MAD chose each cell's endings and arrangement. Our DFT code then relaxed all but the semiconductor's middle in r²SCAN (PAW, 480 eV). A barrier joins r²SCAN's Fermi level to the bulk's HSE06 band edges through the electrostatic potential in that middle, with spin–orbit coupling in the valence edge. It is the named face's, and the interface energy is the mean of that face's and the opposite one's. The interface energy is against the bulk semiconductor and the strained contact, whose strain energy is the learned potential's, at the chemical potentials given, which are in the middle of any range that is left free, and against the pure element for any added atoms. That with no reservoir has each cell at the potentials that favour it least, of those that the two crystals allow. A relaxation has settled once its forces are under 0.12 eV/Å and the next step promises under 0.03 eV, or once they are under 0.35 eV/Å and two steps have gained under 0.03 eV.", "check_against_measurements": {"summary": "This method failed its comparison with measurements on such contacts. Against 8 published barriers of cleanly laid or reacted contacts on bare 6H-SiC, it was 0.39 eV off (root mean square), and 0.18 eV too high on average. Seven more, on oxygen-covered 3C-SiC, were 0.71 eV too low. Over all 15, the difference between two contacts was 0.51 eV off, which is worse than the 0.41 eV of predicting none, and had the right sign in only 12 of 23 pairs that differ by 0.2 eV or more. Most compounds, and interface energies, are unchecked. The calculated gaps are 0.11 to 0.14 eV under the measured ones in Hara's thesis (Kyoto University). So these values are this method's, and aren't known to be a real contact's.", "properties": {}}, "notes": ["on this polar face the barrier is rough, as the potential's slope in the semiconductor's middle is followed in a straight line to the face", "every interface is clean and at 0 K; the search lets the outer 3 to 4 Å of each crystal mix, which for a reactive metal can take up most or all of the contact, as that may be only 11 Å thick", "the search is short and can miss the lowest arrangement, and the barriers have no image lowering or band bending", "the k-mesh is shifted to leave out the zone's centre, so states at a band's very edge aren't sampled; a negative barrier means that the Fermi level lies in the band, and its size is rough", "VASP supplied the band edges' small steps from the k-mesh to the true extrema, and the spin–orbit shift", "the search could add or remove outer atoms, so the element that meets the contact needn't be the one that usually ends this face"], "electron_barrier_eV": 1.8, "hole_barrier_eV": 1.34, "hse06_band_gap_eV": 3.14, "interface_energy_J_per_m2": 1.77, "interface_energy_with_no_reservoir_J_per_m2": 2.33, "values_are": "means over the cells", "cells_without_a_result": 0, "barrier_standard_error_eV": 0.36, "barrier_standard_error_is": "from these cells' scatter", "chemical_potentials_against_the_elements_eV": {"Si": -0.36, "C": -0.36, "Mg": -0.72, "Pd": -0.72}, "cells": [{"contact_face": "(110)", "contact_strains_percent": [6.6, -4.5], "area_angstrom2": 57.4, "formula": "C56Mg24Pd29Si63", "electron_barrier_eV": 1.26, "hole_barrier_eV": 1.87, "interface_energy_J_per_m2": 1.66, "rough_electron_barrier_at_the_opposite_face_eV": 1.66, "k_mesh": [6, 4, 1], "largest_force_eV_per_angstrom": 0.099, "relaxation_settled": true, "thickest_mixed_layer_angstrom": 0.0, "contact_atoms": 53, "contact_atoms_over_3.6_angstrom_from_the_semiconductors": 38, "structure_from_the_learned_potential": {"lattice_angstrom": [[4.614, 2.664, 0.0], [-7.689, 7.991, 0.0], [3.549, -2.854, 37.149]], "species": ["Pd", "Mg", "Pd", "Mg", "Mg", "Pd", "Mg", "Pd", "Mg", "Mg", "Pd", "Mg", "Pd", "Mg", "Pd", "Pd", "Si", "Si", "Si", "Si", "Si", "Si", "Si", "C", "C", "C", "C", "C", "C", "C", "Si", "Si", "Si", "Si", "Si", "Si", "Si", "C", "C", "C", "C", "C", "C", "C", "Si", "Si", "Si", "Si", "Si", "Si", "Si", "C", "C", "C", "C", "C", "C", "C", "Si", "Si", "Si", "Si", "Si", "Si", "Si", "C", "C", "C", "C", "C", "C", "C", "Si", "Si", "Si", "Si", "Si", "Si", "Si", "C", "C", "C", "C", "C", "C", "C", "Si", "Si", "Si", "Si", "Si", "Si", "Si", "C", "C", "C", "C", "C", "C", "C", "Si", "Si", "Si", "Si", "Si", "Si", "Si", "C", "C", "C", "C", "C", "C", "C", "Si", "Si", "Si", "Si", "Si", "Si", "Si", "C", "C", "C", "C", "C", "C", "C", "Si", "Si", "Si", "Si", "Si", "Si", "Si", "Pd", "Pd", "Pd", "Pd", "Pd", "Pd", "Mg", "Mg", "Pd", "Mg", "Pd", "Mg", "Pd", "Mg", "Mg", "Mg", "Mg", "Pd", "Pd", "Pd", "Pd", "Mg", "Mg", "Mg", "Mg", "Pd", "Pd", "Pd", "Pd", "Mg", "Mg", "Mg", "Mg", "Pd", "Pd", "Pd", "Pd"], "cartesian_positions_angstrom": [[-0.318, 4.41, -15.098], [-4.234, 8.413, -15.05], [2.67, 3.131, -15.093], [-2.674, 3.145, -15.045], [-0.966, 7.125, -15.019], [-3.318, 5.832, -15.01], [0.433, 1.699, -14.962], [-6.528, 7.073, -14.977], [-1.715, 5.149, -12.887], [-3.767, 10.248, -12.883], [-1.262, 2.434, -12.883], [1.065, 3.784, -12.862], [-2.353, 7.769, -12.847], [-4.787, 6.539, -12.786], [0.59, 6.493, -12.667], [1.518, 1.073, -12.363], [-1.624, 7.956, -10.511], [-1.52, 2.66, -10.474], [-3.135, 5.268, -10.454], [0.036, 5.372, -10.448], [-4.652, 8.069, -10.408], [1.582, 2.6, -10.347], [0.085, 0.067, -10.323], [-4.663, 6.222, -9.873], [0.031, 3.562, -9.823], [-1.567, 6.187, -9.824], [-3.085, 8.907, -9.778], [3.102, 3.558, -9.764], [-3.052, 3.535, -9.737], [-6.124, 8.889, -9.594], [-4.63, 6.216, -7.926], [-1.548, 6.206, -7.914], [0.008, 3.561, -7.896], [-3.078, 8.885, -7.872], [-3.068, 3.548, -7.868], [3.083, 3.561, -7.86], [-6.141, 8.885, -7.763], [-3.088, 7.097, -7.288], [-0.009, 7.105, -7.29], [-1.531, 4.442, -7.264], [1.539, 4.438, -7.25], [-6.15, 7.088, -7.238], [-0.005, 1.795, -7.234], [-4.596, 9.781, -7.218], [-0.005, 1.788, -5.34], [-6.148, 7.092, -5.344], [-4.604, 9.774, -5.333], [-0.005, 7.106, -5.373], [-3.079, 7.099, -5.371], [1.537, 4.441, -5.352], [-1.536, 4.444, -5.362], [1.538, 0.887, -4.723], [-4.609, 6.212, -4.725], [-3.073, 8.872, -4.72], [-3.079, 3.556, -4.732], [-1.539, 6.218, -4.732], [3.075, 3.557, -4.714], [-0.001, 3.56, -4.718], [1.538, 0.888, -2.832], [-4.614, 6.215, -2.832], [-3.076, 8.879, -2.832], [-3.076, 3.552, -2.832], [-1.538, 6.215, -2.832], [3.076, 3.552, -2.832], [0.0, 3.552, -2.832], [-4.614, 7.991, -2.209], [-3.076, 5.327, -2.209], [-1.538, 7.991, -2.209], [-1.538, 2.664, -2.209], [0.0, 5.327, -2.209], [0.0, 0.0, -2.209], [1.538, 2.664, -2.209], [-4.614, 7.991, -0.315], [-3.076, 5.327, -0.315], [-1.538, 7.991, -0.315], [-1.538, 2.664, -0.315], [0.0, 5.327, -0.315], [0.0, 0.0, -0.315], [1.538, 2.664, -0.315], [1.538, 0.888, 0.315], [-4.614, 6.215, 0.315], [-3.076, 8.879, 0.315], [-3.076, 3.552, 0.315], [-1.538, 6.215, 0.315], [3.076, 3.552, 0.315], [0.0, 3.552, 0.315], [1.538, 0.888, 2.203], [-4.614, 6.215, 2.203], [-3.076, 8.879, 2.203], [-3.076, 3.552, 2.203], [-1.538, 6.215, 2.203], [3.076, 3.552, 2.203], [0.0, 3.552, 2.203], [0.0, 1.776, 2.826], [-6.152, 7.103, 2.826], [-4.614, 9.767, 2.826], [0.0, 7.103, 2.826], [-3.076, 7.103, 2.826], [1.538, 4.44, 2.826], [-1.538, 4.44, 2.826], [-0.001, 1.766, 4.728], [-6.147, 7.109, 4.728], [-4.62, 9.765, 4.725], [-0.001, 7.107, 4.714], [-3.079, 7.104, 4.712], [1.542, 4.433, 4.713], [-1.54, 4.44, 4.708], [1.537, 0.89, 5.398], [-4.609, 6.216, 5.372], [-3.076, 8.88, 5.337], [-3.079, 3.547, 5.334], [-1.541, 6.219, 5.339], [3.072, 3.542, 5.38], [0.001, 3.55, 5.333], [-0.011, 3.558, 7.205], [-3.074, 8.883, 7.21], [-3.082, 3.533, 7.207], [-1.546, 6.216, 7.214], [-4.6, 6.215, 7.27], [3.074, 3.541, 7.284], [1.54, 0.89, 7.313], [-1.538, 2.662, 7.828], [-1.538, 7.991, 7.84], [-0.017, 5.335, 7.83], [-3.062, 5.295, 7.852], [-4.586, 7.994, 7.9], [-3.075, 10.635, 7.904], [1.508, 2.689, 7.928], [-1.411, 2.934, 9.687], [-1.722, 8.129, 9.703], [-2.796, 4.973, 9.697], [-0.263, 5.215, 9.703], [-4.236, 8.157, 9.779], [-3.072, 10.313, 9.793], [1.181, 2.899, 9.797], [-0.03, 7.172, 11.082], [-0.167, 1.524, 11.161], [1.548, 4.79, 11.171], [-5.745, 7.18, 11.201], [-2.749, 6.671, 11.23], [2.682, 1.971, 11.305], [-0.67, 5.515, 13.155], [-6.83, 8.255, 13.395], [-2.992, 4.283, 13.392], [2.71, 4.286, 13.434], [0.386, 3.022, 13.429], [-3.967, 6.966, 13.45], [-1.553, 8.159, 13.456], [-1.328, 3.657, 15.522], [1.794, 2.282, 15.55], [-4.533, 4.862, 15.537], [-3.025, 8.901, 15.575], [0.996, 4.949, 15.53], [-0.516, 0.991, 15.636], [-2.245, 6.234, 15.537], [-5.349, 7.544, 15.632], [2.467, 4.301, 17.737], [-6.762, 8.253, 17.79], [-0.623, 5.583, 17.737], [-3.738, 6.887, 17.739], [0.18, 2.957, 17.758], [-4.47, 9.601, 17.752], [-2.934, 4.257, 17.741], [-1.431, 8.21, 17.763], [1.693, 2.282, 19.93], [-2.952, 8.901, 19.906], [-1.385, 3.607, 19.94], [-4.486, 4.894, 19.945], [-0.612, 0.946, 19.907], [-5.244, 7.568, 19.944], [0.938, 4.928, 19.957], [-2.202, 6.239, 19.93]]}, "structure_relaxed_in_r2scan": {"lattice_angstrom": [[4.614, 2.664, 0.0], [-7.689, 7.991, 0.0], [3.546, -2.841, 37.084]], "species": ["Pd", "Mg", "Pd", "Mg", "Mg", "Pd", "Mg", "Pd", "Mg", "Mg", "Pd", "Mg", "Pd", "Mg", "Pd", "Pd", "Si", "Si", "Si", "Si", "Si", "Si", "Si", "C", "C", "C", "C", "C", "C", "C", "Si", "Si", "Si", "Si", "Si", "Si", "Si", "C", "C", "C", "C", "C", "C", "C", "Si", "Si", "Si", "Si", "Si", "Si", "Si", "C", "C", "C", "C", "C", "C", "C", "Si", "Si", "Si", "Si", "Si", "Si", "Si", "C", "C", "C", "C", "C", "C", "C", "Si", "Si", "Si", "Si", "Si", "Si", "Si", "C", "C", "C", "C", "C", "C", "C", "Si", "Si", "Si", "Si", "Si", "Si", "Si", "C", "C", "C", "C", "C", "C", "C", "Si", "Si", "Si", "Si", "Si", "Si", "Si", "C", "C", "C", "C", "C", "C", "C", "Si", "Si", "Si", "Si", "Si", "Si", "Si", "C", "C", "C", "C", "C", "C", "C", "Si", "Si", "Si", "Si", "Si", "Si", "Si", "Pd", "Pd", "Pd", "Pd", "Pd", "Pd", "Mg", "Mg", "Pd", "Mg", "Pd", "Mg", "Pd", "Mg", "Mg", "Mg", "Mg", "Pd", "Pd", "Pd", "Pd", "Mg", "Mg", "Mg", "Mg", "Pd", "Pd", "Pd", "Pd", "Mg", "Mg", "Mg", "Mg", "Pd", "Pd", "Pd", "Pd"], "cartesian_positions_angstrom": [[-0.314, 4.421, -15.067], [-4.268, 8.416, -14.97], [2.677, 3.118, -15.063], [-2.671, 3.148, -15.012], [-0.976, 7.117, -14.965], [-3.332, 5.831, -14.989], [0.438, 1.704, -14.956], [-6.535, 7.055, -14.961], [-1.723, 5.154, -12.848], [-3.669, 10.315, -12.87], [-1.229, 2.443, -12.892], [1.098, 3.777, -12.842], [-2.464, 7.752, -12.844], [-4.839, 6.463, -12.729], [0.607, 6.459, -12.672], [1.664, 1.082, -12.465], [-1.637, 7.962, -10.513], [-1.526, 2.663, -10.488], [-3.141, 5.269, -10.428], [0.04, 5.379, -10.444], [-4.638, 8.07, -10.423], [1.584, 2.597, -10.368], [0.06, 0.052, -10.324], [-4.669, 6.222, -9.867], [0.029, 3.563, -9.83], [-1.57, 6.19, -9.825], [-3.086, 8.902, -9.756], [3.092, 3.562, -9.76], [-3.048, 3.536, -9.723], [-6.13, 8.881, -9.618], [-4.635, 6.218, -7.926], [-1.55, 6.204, -7.916], [0.011, 3.562, -7.906], [-3.08, 8.887, -7.872], [-3.065, 3.546, -7.866], [3.079, 3.559, -7.867], [-6.142, 8.883, -7.785], [-3.088, 7.097, -7.279], [-0.01, 7.105, -7.283], [-1.529, 4.442, -7.257], [1.538, 4.438, -7.24], [-6.151, 7.093, -7.231], [-0.004, 1.793, -7.235], [-4.602, 9.78, -7.213], [-0.005, 1.786, -5.346], [-6.15, 7.094, -5.346], [-4.606, 9.773, -5.337], [-0.006, 7.106, -5.374], [-3.081, 7.098, -5.371], [1.536, 4.439, -5.352], [-1.534, 4.442, -5.363], [1.537, 0.888, -4.719], [-4.612, 6.212, -4.721], [-3.075, 8.872, -4.716], [-3.078, 3.556, -4.728], [-1.54, 6.217, -4.728], [3.075, 3.557, -4.71], [-0.001, 3.557, -4.713], [1.538, 0.888, -2.832], [-4.614, 6.215, -2.832], [-3.076, 8.879, -2.832], [-3.076, 3.552, -2.832], [-1.538, 6.215, -2.832], [3.076, 3.552, -2.832], [0.0, 3.552, -2.832], [-4.614, 7.991, -2.209], [-3.076, 5.327, -2.209], [-1.538, 7.991, -2.209], [-1.538, 2.664, -2.209], [0.0, 5.327, -2.209], [0.0, 0.0, -2.209], [1.538, 2.664, -2.209], [-4.614, 7.991, -0.315], [-3.076, 5.327, -0.315], [-1.538, 7.991, -0.315], [-1.538, 2.664, -0.315], [0.0, 5.327, -0.315], [0.0, 0.0, -0.315], [1.538, 2.664, -0.315], [1.538, 0.888, 0.315], [-4.614, 6.215, 0.315], [-3.076, 8.879, 0.315], [-3.076, 3.552, 0.315], [-1.538, 6.215, 0.315], [3.076, 3.552, 0.315], [0.0, 3.552, 0.315], [1.538, 0.888, 2.203], [-4.614, 6.215, 2.203], [-3.076, 8.879, 2.203], [-3.076, 3.552, 2.203], [-1.538, 6.215, 2.203], [3.076, 3.552, 2.203], [0.0, 3.552, 2.203], [0.0, 1.776, 2.826], [-6.152, 7.103, 2.826], [-4.614, 9.767, 2.826], [0.0, 7.103, 2.826], [-3.076, 7.103, 2.826], [1.538, 4.44, 2.826], [-1.538, 4.44, 2.826], [0.001, 1.764, 4.732], [-6.144, 7.108, 4.735], [-4.619, 9.765, 4.729], [-0.002, 7.107, 4.719], [-3.079, 7.103, 4.716], [1.545, 4.433, 4.714], [-1.54, 4.438, 4.71], [1.54, 0.89, 5.397], [-4.605, 6.215, 5.376], [-3.075, 8.881, 5.336], [-3.079, 3.546, 5.331], [-1.544, 6.216, 5.337], [3.074, 3.541, 5.377], [0.004, 3.549, 5.327], [-0.005, 3.555, 7.196], [-3.073, 8.88, 7.208], [-3.08, 3.531, 7.206], [-1.541, 6.215, 7.217], [-4.597, 6.208, 7.287], [3.076, 3.54, 7.288], [1.539, 0.891, 7.322], [-1.535, 2.664, 7.815], [-1.54, 7.986, 7.842], [-0.016, 5.331, 7.818], [-3.05, 5.284, 7.866], [-4.584, 7.992, 7.903], [-3.075, 10.633, 7.903], [1.509, 2.695, 7.932], [-1.375, 2.904, 9.671], [-1.759, 8.144, 9.699], [-2.783, 4.952, 9.72], [-0.248, 5.198, 9.691], [-4.24, 8.161, 9.783], [-3.069, 10.296, 9.788], [1.154, 2.93, 9.806], [-0.05, 7.188, 11.058], [-0.179, 1.495, 11.166], [1.566, 4.838, 11.178], [-5.728, 7.167, 11.213], [-2.743, 6.66, 11.244], [2.654, 1.963, 11.285], [-0.665, 5.543, 13.147], [-6.815, 8.265, 13.376], [-2.976, 4.288, 13.381], [2.721, 4.291, 13.418], [0.393, 3.046, 13.387], [-3.976, 6.952, 13.446], [-1.58, 8.166, 13.453], [-1.324, 3.66, 15.499], [1.79, 2.292, 15.53], [-4.538, 4.874, 15.519], [-3.038, 8.907, 15.565], [0.994, 4.961, 15.506], [-0.514, 0.994, 15.629], [-2.247, 6.237, 15.543], [-5.363, 7.552, 15.632], [2.463, 4.309, 17.719], [-6.775, 8.257, 17.78], [-0.618, 5.588, 17.716], [-3.744, 6.893, 17.73], [0.181, 2.967, 17.739], [-4.481, 9.6, 17.745], [-2.934, 4.263, 17.714], [-1.434, 8.215, 17.75], [1.687, 2.29, 19.905], [-2.954, 8.906, 19.882], [-1.388, 3.613, 19.909], [-4.487, 4.894, 19.914], [-0.624, 0.96, 19.89], [-5.252, 7.575, 19.934], [0.93, 4.937, 19.951], [-2.196, 6.234, 19.909]]}}, {"contact_face": "(111)", "contact_strains_percent": [3.4, 3.4], "area_angstrom2": 73.7, "formula": "C72Mg28Pd29Si78", "electron_barrier_eV": 2.48, "hole_barrier_eV": 0.66, "interface_energy_J_per_m2": 1.95, "rough_electron_barrier_at_the_opposite_face_eV": 1.32, "k_mesh": [4, 4, 1], "largest_force_eV_per_angstrom": 0.053, "relaxation_settled": true, "thickest_mixed_layer_angstrom": 0.4, "contact_atoms": 57, "contact_atoms_over_3.6_angstrom_from_the_semiconductors": 37, "structure_from_the_learned_potential": {"lattice_angstrom": [[9.227, 0.0, 0.0], [4.614, 7.991, 0.0], [6.357, 3.381, 34.857]], "species": ["Mg", "Mg", "Mg", "Mg", "Pd", "Pd", "Pd", "Pd", "Mg", "Mg", "Mg", "Mg", "Pd", "Pd", "Pd", "Pd", "Si", "Pd", "Si", "Si", "Si", "Si", "Si", "Si", "Si", "Si", "Si", "C", "C", "C", "C", "C", "C", "C", "C", "C", "Si", "Si", "Si", "Si", "Si", "Si", "Si", "Si", "Si", "C", "C", "C", "C", "C", "C", "C", "C", "C", "Si", "Si", "Si", "Si", "Si", "Si", "Si", "Si", "Si", "C", "C", "C", "C", "C", "C", "C", "C", "C", "Si", "Si", "Si", "Si", "Si", "Si", "Si", "Si", "Si", "C", "C", "C", "C", "C", "C", "C", "C", "C", "Si", "Si", "Si", "Si", "Si", "Si", "Si", "Si", "Si", "C", "C", "C", "C", "C", "C", "C", "C", "C", "Si", "Si", "Si", "Si", "Si", "Si", "Si", "Si", "Si", "C", "C", "C", "C", "C", "C", "C", "C", "C", "Si", "Si", "Si", "Si", "Si", "Si", "Si", "Si", "Si", "C", "C", "C", "C", "C", "C", "C", "C", "C", "Si", "Si", "Si", "Si", "Si", "Si", "Si", "Si", "Si", "C", "C", "C", "C", "C", "C", "C", "C", "C", "Si", "Si", "Si", "Si", "Si", "Mg", "Mg", "Mg", "Mg", "Pd", "Pd", "Pd", "Pd", "Mg", "Mg", "Mg", "Mg", "Pd", "Pd", "Pd", "Pd", "Mg", "Mg", "Mg", "Mg", "Pd", "Pd", "Pd", "Pd", "Mg", "Mg", "Mg", "Mg", "Pd", "Pd", "Pd", "Pd", "Mg", "Mg", "Mg", "Mg", "Pd", "Pd", "Pd", "Pd"], "cartesian_positions_angstrom": [[4.108, 2.371, -15.404], [8.701, 2.368, -15.404], [6.396, 6.362, -15.352], [11.089, 6.416, -15.281], [8.837, 5.107, -14.682], [1.83, 1.072, -14.652], [4.061, 5.066, -14.309], [6.412, 1.015, -14.374], [13.34, 7.729, -13.409], [8.735, 7.717, -13.406], [11.017, 3.716, -13.424], [6.163, 3.572, -13.304], [3.911, 2.284, -12.782], [8.6, 2.556, -12.718], [6.507, 6.208, -12.686], [11.179, 6.465, -12.508], [8.479, 4.91, -12.427], [1.567, 0.924, -12.015], [4.602, 2.661, -10.518], [12.248, 5.382, -10.482], [10.781, 7.92, -10.483], [7.744, 2.678, -10.458], [6.187, 5.37, -10.448], [0.024, 0.016, -10.379], [10.75, 2.662, -10.331], [7.674, 7.982, -10.336], [9.204, 5.317, -10.264], [6.161, 3.559, -9.878], [3.077, 3.583, -9.835], [4.636, 0.878, -9.837], [4.6, 6.217, -9.83], [7.682, 0.881, -9.833], [10.744, 6.206, -9.698], [9.234, 3.537, -9.678], [7.678, 6.233, -9.676], [1.54, 0.892, -9.671], [6.157, 3.557, -7.937], [3.078, 3.566, -7.907], [4.624, 0.886, -7.908], [4.611, 6.217, -7.904], [7.688, 0.889, -7.906], [10.764, 6.217, -7.831], [9.229, 3.543, -7.817], [7.682, 6.225, -7.815], [1.539, 0.891, -7.809], [4.62, 4.441, -7.293], [6.154, 1.784, -7.294], [3.092, 1.788, -7.269], [12.309, 7.109, -7.265], [7.68, 4.436, -7.246], [9.227, 7.116, -7.235], [10.774, 4.437, -7.235], [9.216, 1.766, -7.234], [6.135, 7.103, -7.232], [6.152, 1.781, -5.372], [7.683, 4.437, -5.348], [9.229, 7.111, -5.343], [9.22, 1.772, -5.341], [10.771, 4.439, -5.343], [12.307, 7.108, -5.357], [3.086, 1.783, -5.358], [4.617, 4.44, -5.371], [6.144, 7.102, -5.34], [7.683, 0.889, -4.724], [9.227, 3.552, -4.721], [10.768, 6.218, -4.723], [1.542, 0.892, -4.724], [3.082, 3.554, -4.725], [4.61, 6.212, -4.724], [4.618, 0.894, -4.725], [6.148, 3.551, -4.728], [7.688, 6.217, -4.721], [7.69, 0.888, -2.832], [9.227, 3.552, -2.832], [10.765, 6.215, -2.832], [1.538, 0.888, -2.832], [3.076, 3.552, -2.832], [4.614, 6.215, -2.832], [4.614, 0.888, -2.832], [6.152, 3.552, -2.832], [7.69, 6.215, -2.832], [0.0, 0.0, -2.209], [1.538, 2.664, -2.209], [3.076, 5.327, -2.209], [3.076, 0.0, -2.209], [4.614, 2.664, -2.209], [6.152, 5.327, -2.209], [6.152, 0.0, -2.209], [7.69, 2.664, -2.209], [9.227, 5.327, -2.209], [0.0, 0.0, -0.315], [1.538, 2.664, -0.315], [3.076, 5.327, -0.315], [3.076, 0.0, -0.315], [4.614, 2.664, -0.315], [6.152, 5.327, -0.315], [6.152, 0.0, -0.315], [7.69, 2.664, -0.315], [9.227, 5.327, -0.315], [7.69, 0.888, 0.315], [9.227, 3.552, 0.315], [10.765, 6.215, 0.315], [1.538, 0.888, 0.315], [3.076, 3.552, 0.315], [4.614, 6.215, 0.315], [4.614, 0.888, 0.315], [6.152, 3.552, 0.315], [7.69, 6.215, 0.315], [7.69, 0.888, 2.203], [9.227, 3.552, 2.203], [10.765, 6.215, 2.203], [1.538, 0.888, 2.203], [3.076, 3.552, 2.203], [4.614, 6.215, 2.203], [4.614, 0.888, 2.203], [6.152, 3.552, 2.203], [7.69, 6.215, 2.203], [6.152, 1.776, 2.826], [7.69, 4.44, 2.826], [9.227, 7.103, 2.826], [9.227, 1.776, 2.826], [10.765, 4.44, 2.826], [12.303, 7.103, 2.826], [3.076, 1.776, 2.826], [4.614, 4.44, 2.826], [6.152, 7.103, 2.826], [6.145, 1.761, 4.721], [7.694, 4.436, 4.718], [9.231, 7.108, 4.738], [9.235, 1.766, 4.731], [10.766, 4.443, 4.734], [12.303, 7.104, 4.732], [3.068, 1.774, 4.741], [4.605, 4.438, 4.722], [6.152, 7.115, 4.731], [7.686, 0.891, 5.341], [9.228, 3.547, 5.343], [10.77, 6.213, 5.383], [1.541, 0.89, 5.368], [3.073, 3.558, 5.369], [4.615, 6.207, 5.348], [4.606, 0.893, 5.369], [6.147, 3.542, 5.322], [7.69, 6.211, 5.338], [6.14, 3.533, 7.187], [7.688, 6.242, 7.23], [9.262, 3.52, 7.239], [4.622, 6.247, 7.248], [7.688, 0.859, 7.252], [3.038, 3.542, 7.285], [10.773, 6.253, 7.314], [4.591, 0.858, 7.3], [1.544, 0.89, 7.332], [9.223, 0.001, 7.816], [6.157, 5.302, 7.807], [9.219, 5.313, 7.83], [6.152, 0.021, 7.863], [7.682, 2.663, 7.82], [4.607, 2.674, 7.875], [7.683, 7.963, 7.892], [10.759, 2.666, 7.911], [3.099, 5.343, 7.914], [8.98, 5.109, 9.665], [6.292, 4.974, 9.644], [7.69, 2.965, 9.676], [4.583, 3.038, 9.748], [3.315, 5.186, 9.81], [5.89, 0.372, 9.943], [13.503, 7.919, 9.892], [7.532, 7.556, 10.082], [10.725, 2.839, 10.177], [10.631, 5.735, 11.253], [5.297, 6.09, 11.382], [3.808, 1.632, 11.494], [8.06, 1.686, 11.578], [8.098, 4.457, 12.244], [3.494, 4.261, 12.416], [1.258, 0.572, 12.408], [5.857, 0.376, 12.692], [8.105, 7.105, 13.109], [10.402, 3.106, 13.219], [12.737, 7.119, 13.251], [5.863, 3.069, 13.3], [8.145, 1.77, 14.239], [10.436, 5.731, 14.096], [3.524, 1.755, 14.203], [5.825, 5.747, 14.085], [1.204, 0.398, 15.011], [3.525, 4.438, 15.069], [5.854, 0.415, 15.247], [8.127, 4.447, 14.931], [5.826, 3.1, 15.951], [8.145, 7.076, 15.869], [10.459, 3.096, 15.921], [12.751, 7.069, 15.954], [8.127, 1.755, 16.866], [10.455, 5.761, 16.795], [3.558, 1.75, 16.875], [5.828, 5.751, 16.778], [3.531, 4.417, 17.782], [1.225, 0.425, 17.596], [8.159, 4.432, 17.614], [5.838, 0.423, 17.876], [5.869, 3.11, 18.663], [8.127, 7.098, 18.601], [10.462, 3.065, 18.623], [12.767, 7.086, 18.692]]}, "structure_relaxed_in_r2scan": {"lattice_angstrom": [[9.227, 0.0, 0.0], [4.614, 7.991, 0.0], [6.314, 3.393, 34.801]], "species": ["Mg", "Mg", "Mg", "Mg", "Pd", "Pd", "Pd", "Pd", "Mg", "Mg", "Mg", "Mg", "Pd", "Pd", "Pd", "Pd", "Si", "Pd", "Si", "Si", "Si", "Si", "Si", "Si", "Si", "Si", "Si", "C", "C", "C", "C", "C", "C", "C", "C", "C", "Si", "Si", "Si", "Si", "Si", "Si", "Si", "Si", "Si", "C", "C", "C", "C", "C", "C", "C", "C", "C", "Si", "Si", "Si", "Si", "Si", "Si", "Si", "Si", "Si", "C", "C", "C", "C", "C", "C", "C", "C", "C", "Si", "Si", "Si", "Si", "Si", "Si", "Si", "Si", "Si", "C", "C", "C", "C", "C", "C", "C", "C", "C", "Si", "Si", "Si", "Si", "Si", "Si", "Si", "Si", "Si", "C", "C", "C", "C", "C", "C", "C", "C", "C", "Si", "Si", "Si", "Si", "Si", "Si", "Si", "Si", "Si", "C", "C", "C", "C", "C", "C", "C", "C", "C", "Si", "Si", "Si", "Si", "Si", "Si", "Si", "Si", "Si", "C", "C", "C", "C", "C", "C", "C", "C", "C", "Si", "Si", "Si", "Si", "Si", "Si", "Si", "Si", "Si", "C", "C", "C", "C", "C", "C", "C", "C", "C", "Si", "Si", "Si", "Si", "Si", "Mg", "Mg", "Mg", "Mg", "Pd", "Pd", "Pd", "Pd", "Mg", "Mg", "Mg", "Mg", "Pd", "Pd", "Pd", "Pd", "Mg", "Mg", "Mg", "Mg", "Pd", "Pd", "Pd", "Pd", "Mg", "Mg", "Mg", "Mg", "Pd", "Pd", "Pd", "Pd", "Mg", "Mg", "Mg", "Mg", "Pd", "Pd", "Pd", "Pd"], "cartesian_positions_angstrom": [[4.142, 2.379, -15.385], [8.723, 2.371, -15.369], [6.412, 6.354, -15.313], [11.122, 6.426, -15.256], [8.864, 5.118, -14.668], [1.857, 1.081, -14.617], [4.089, 5.062, -14.272], [6.428, 1.04, -14.334], [13.347, 7.723, -13.398], [8.761, 7.723, -13.393], [11.027, 3.723, -13.421], [6.172, 3.578, -13.269], [3.898, 2.281, -12.787], [8.604, 2.56, -12.692], [6.529, 6.218, -12.662], [11.186, 6.464, -12.521], [8.492, 4.913, -12.429], [1.565, 0.926, -12.012], [4.595, 2.655, -10.531], [12.232, 5.389, -10.488], [10.781, 7.902, -10.491], [7.732, 2.666, -10.456], [6.174, 5.366, -10.445], [0.012, 0.01, -10.385], [10.742, 2.68, -10.345], [7.687, 7.96, -10.353], [9.197, 5.312, -10.258], [6.153, 3.554, -9.876], [3.073, 3.588, -9.847], [4.639, 0.869, -9.85], [4.594, 6.214, -9.832], [7.675, 0.875, -9.833], [10.732, 6.198, -9.685], [9.225, 3.534, -9.679], [7.673, 6.223, -9.672], [1.545, 0.892, -9.705], [6.154, 3.554, -7.936], [3.075, 3.569, -7.913], [4.626, 0.88, -7.916], [4.604, 6.215, -7.904], [7.682, 0.882, -7.906], [10.755, 6.21, -7.828], [9.228, 3.541, -7.82], [7.681, 6.222, -7.816], [1.54, 0.89, -7.825], [4.619, 4.44, -7.291], [6.152, 1.781, -7.291], [3.092, 1.786, -7.28], [12.303, 7.105, -7.26], [7.678, 4.433, -7.244], [9.224, 7.115, -7.228], [10.771, 4.431, -7.229], [9.218, 1.761, -7.239], [6.134, 7.104, -7.238], [6.151, 1.78, -5.372], [7.68, 4.435, -5.349], [9.226, 7.11, -5.342], [9.221, 1.77, -5.345], [10.77, 4.435, -5.342], [12.305, 7.105, -5.356], [3.084, 1.782, -5.363], [4.616, 4.438, -5.372], [6.142, 7.102, -5.344], [7.683, 0.888, -4.728], [9.224, 3.55, -4.725], [10.766, 6.216, -4.725], [1.542, 0.891, -4.729], [3.082, 3.552, -4.729], [4.609, 6.211, -4.728], [4.616, 0.894, -4.729], [6.147, 3.55, -4.731], [7.686, 6.214, -4.725], [7.69, 0.888, -2.832], [9.227, 3.552, -2.832], [10.765, 6.215, -2.832], [1.538, 0.888, -2.832], [3.076, 3.552, -2.832], [4.614, 6.215, -2.832], [4.614, 0.888, -2.832], [6.152, 3.552, -2.832], [7.69, 6.215, -2.832], [0.0, 0.0, -2.209], [1.538, 2.664, -2.209], [3.076, 5.327, -2.209], [3.076, 0.0, -2.209], [4.614, 2.664, -2.209], [6.152, 5.327, -2.209], [6.152, 0.0, -2.209], [7.69, 2.664, -2.209], [9.227, 5.327, -2.209], [0.0, 0.0, -0.315], [1.538, 2.664, -0.315], [3.076, 5.327, -0.315], [3.076, 0.0, -0.315], [4.614, 2.664, -0.315], [6.152, 5.327, -0.315], [6.152, 0.0, -0.315], [7.69, 2.664, -0.315], [9.227, 5.327, -0.315], [7.69, 0.888, 0.315], [9.227, 3.552, 0.315], [10.765, 6.215, 0.315], [1.538, 0.888, 0.315], [3.076, 3.552, 0.315], [4.614, 6.215, 0.315], [4.614, 0.888, 0.315], [6.152, 3.552, 0.315], [7.69, 6.215, 0.315], [7.69, 0.888, 2.203], [9.227, 3.552, 2.203], [10.765, 6.215, 2.203], [1.538, 0.888, 2.203], [3.076, 3.552, 2.203], [4.614, 6.215, 2.203], [4.614, 0.888, 2.203], [6.152, 3.552, 2.203], [7.69, 6.215, 2.203], [6.152, 1.776, 2.826], [7.69, 4.44, 2.826], [9.227, 7.103, 2.826], [9.227, 1.776, 2.826], [10.765, 4.44, 2.826], [12.303, 7.103, 2.826], [3.076, 1.776, 2.826], [4.614, 4.44, 2.826], [6.152, 7.103, 2.826], [6.151, 1.761, 4.719], [7.698, 4.435, 4.716], [9.235, 7.105, 4.735], [9.239, 1.765, 4.727], [10.769, 4.44, 4.729], [12.306, 7.104, 4.732], [3.07, 1.77, 4.735], [4.608, 4.439, 4.72], [6.155, 7.113, 4.73], [7.691, 0.893, 5.343], [9.232, 3.545, 5.34], [10.774, 6.208, 5.382], [1.545, 0.888, 5.37], [3.078, 3.553, 5.361], [4.619, 6.206, 5.35], [4.611, 0.892, 5.364], [6.151, 3.542, 5.32], [7.693, 6.208, 5.336], [6.148, 3.536, 7.179], [7.696, 6.244, 7.221], [9.272, 3.52, 7.227], [4.63, 6.248, 7.244], [7.696, 0.86, 7.246], [3.04, 3.534, 7.264], [10.778, 6.251, 7.303], [4.598, 0.854, 7.284], [1.55, 0.888, 7.322], [9.229, 0.001, 7.819], [6.168, 5.302, 7.811], [9.223, 5.309, 7.826], [6.16, 0.018, 7.853], [7.689, 2.669, 7.826], [4.615, 2.673, 7.872], [7.693, 7.964, 7.888], [10.765, 2.665, 7.904], [3.108, 5.333, 7.903], [8.996, 5.133, 9.66], [6.297, 4.979, 9.645], [7.706, 2.958, 9.678], [4.545, 3.038, 9.733], [3.306, 5.167, 9.778], [5.834, 0.415, 9.905], [13.435, 7.911, 9.882], [7.508, 7.539, 10.06], [10.694, 2.83, 10.163], [10.648, 5.766, 11.25], [5.273, 6.094, 11.367], [3.779, 1.629, 11.479], [8.033, 1.68, 11.58], [8.118, 4.446, 12.232], [3.488, 4.26, 12.395], [1.25, 0.569, 12.385], [5.848, 0.415, 12.658], [8.131, 7.106, 13.116], [10.407, 3.112, 13.219], [12.725, 7.12, 13.234], [5.855, 3.107, 13.284], [8.138, 1.764, 14.23], [10.434, 5.742, 14.09], [3.525, 1.76, 14.19], [5.827, 5.759, 14.062], [1.212, 0.402, 14.992], [3.52, 4.436, 15.053], [5.841, 0.413, 15.218], [8.132, 4.436, 14.929], [5.824, 3.106, 15.932], [8.134, 7.076, 15.856], [10.454, 3.105, 15.915], [12.752, 7.078, 15.93], [8.133, 1.77, 16.856], [10.459, 5.778, 16.771], [3.54, 1.76, 16.858], [5.824, 5.755, 16.761], [3.515, 4.418, 17.771], [1.22, 0.43, 17.567], [8.161, 4.447, 17.597], [5.82, 0.434, 17.855], [5.862, 3.124, 18.633], [8.113, 7.099, 18.57], [10.436, 3.072, 18.604], [12.754, 7.091, 18.664]]}}, {"contact_face": "(111)", "contact_strains_percent": [5.3, 5.3], "area_angstrom2": 57.4, "formula": "C56Mg22Pd24Si62", "electron_barrier_eV": 1.65, "hole_barrier_eV": 1.49, "interface_energy_J_per_m2": 1.71, "rough_electron_barrier_at_the_opposite_face_eV": 1.35, "k_mesh": [4, 4, 1], "largest_force_eV_per_angstrom": 0.074, "relaxation_settled": true, "thickest_mixed_layer_angstrom": 0.0, "contact_atoms": 46, "contact_atoms_over_3.6_angstrom_from_the_semiconductors": 31, "structure_from_the_learned_potential": {"lattice_angstrom": [[6.152, 5.327, 0.0], [-7.689, 2.664, 0.0], [3.545, 0.855, 35.847]], "species": ["Mg", "Mg", "Mg", "Pd", "Pd", "Mg", "Mg", "Mg", "Pd", "Pd", "Pd", "Pd", "Si", "Si", "Si", "Si", "Si", "Si", "Si", "C", "C", "C", "C", "C", "C", "C", "Si", "Si", "Si", "Si", "Si", "Si", "Si", "C", "C", "C", "C", "C", "C", "C", "Si", "Si", "Si", "Si", "Si", "Si", "Si", "C", "C", "C", "C", "C", "C", "C", "Si", "Si", "Si", "Si", "Si", "Si", "Si", "C", "C", "C", "C", "C", "C", "C", "Si", "Si", "Si", "Si", "Si", "Si", "Si", "C", "C", "C", "C", "C", "C", "C", "Si", "Si", "Si", "Si", "Si", "Si", "Si", "C", "C", "C", "C", "C", "C", "C", "Si", "Si", "Si", "Si", "Si", "Si", "Si", "C", "C", "C", "C", "C", "C", "C", "Si", "Si", "Si", "Si", "Si", "Si", "Si", "C", "C", "C", "C", "C", "C", "C", "Si", "Si", "Si", "Si", "Si", "Si", "Mg", "Pd", "Pd", "Pd", "Pd", "Mg", "Mg", "Mg", "Pd", "Pd", "Mg", "Mg", "Mg", "Pd", "Pd", "Pd", "Mg", "Mg", "Mg", "Pd", "Pd", "Pd", "Mg", "Mg", "Mg", "Pd", "Pd", "Pd", "Mg", "Mg", "Mg", "Pd", "Pd", "Pd"], "cartesian_positions_angstrom": [[2.633, 2.671, -14.862], [-2.033, 1.764, -14.851], [-0.488, 6.247, -14.908], [4.66, 4.44, -14.018], [0.041, 3.567, -13.929], [0.725, 1.111, -13.007], [-2.425, 4.224, -13.001], [1.82, 5.395, -13.01], [-4.564, 2.688, -12.952], [2.925, 3.031, -12.314], [-1.88, 1.305, -12.309], [-0.912, 6.362, -12.35], [-4.609, 2.666, -10.535], [-3.102, 5.343, -10.384], [-1.538, 7.969, -10.403], [1.574, 2.674, -10.391], [3.102, 5.338, -10.392], [-1.548, 2.641, -10.383], [-0.016, 5.36, -10.396], [0.002, 3.558, -9.839], [-3.084, 3.553, -9.796], [-6.147, 3.548, -9.807], [1.545, 6.224, -9.804], [3.082, 3.578, -9.706], [-1.563, 6.212, -9.723], [-1.519, 0.872, -9.716], [-3.081, 3.553, -7.888], [-6.148, 3.551, -7.895], [0.001, 3.555, -7.898], [1.541, 6.222, -7.893], [3.078, 3.559, -7.832], [-1.544, 6.218, -7.841], [-1.534, 0.885, -7.838], [-1.539, 4.433, -7.265], [1.529, 4.449, -7.262], [-4.615, 4.437, -7.259], [0.009, 1.782, -7.265], [0.003, 7.107, -7.263], [-3.079, 1.779, -7.26], [4.614, 4.442, -7.223], [0.004, 1.782, -5.357], [1.532, 4.444, -5.356], [-4.614, 4.438, -5.355], [4.614, 4.442, -5.336], [-3.079, 1.779, -5.355], [-1.538, 4.436, -5.357], [0.002, 7.108, -5.357], [-6.152, 3.554, -4.726], [3.071, 3.553, -4.725], [-3.076, 3.553, -4.726], [-1.534, 6.214, -4.725], [-1.537, 0.894, -4.725], [-0.001, 3.554, -4.725], [1.537, 6.218, -4.726], [-6.152, 3.552, -2.832], [3.076, 3.552, -2.832], [-3.076, 3.552, -2.832], [-1.538, 6.215, -2.832], [-1.538, 0.888, -2.832], [0.0, 3.552, -2.832], [1.538, 6.215, -2.832], [-4.614, 2.664, -2.209], [-3.076, 5.327, -2.209], [-1.538, 2.664, -2.209], [0.0, 5.327, -2.209], [0.0, 0.0, -2.209], [1.538, 2.664, -2.209], [3.076, 5.327, -2.209], [-4.614, 2.664, -0.315], [-3.076, 5.327, -0.315], [-1.538, 2.664, -0.315], [0.0, 5.327, -0.315], [0.0, 0.0, -0.315], [1.538, 2.664, -0.315], [3.076, 5.327, -0.315], [-6.152, 3.552, 0.315], [3.076, 3.552, 0.315], [-3.076, 3.552, 0.315], [-1.538, 6.215, 0.315], [-1.538, 0.888, 0.315], [0.0, 3.552, 0.315], [1.538, 6.215, 0.315], [-6.152, 3.552, 2.203], [3.076, 3.552, 2.203], [-3.076, 3.552, 2.203], [-1.538, 6.215, 2.203], [-1.538, 0.888, 2.203], [0.0, 3.552, 2.203], [1.538, 6.215, 2.203], [0.0, 1.776, 2.826], [1.538, 4.44, 2.826], [-4.614, 4.44, 2.826], [4.614, 4.44, 2.826], [-3.076, 1.776, 2.826], [-1.538, 4.44, 2.826], [0.0, 7.103, 2.826], [0.003, 1.779, 4.728], [1.54, 4.434, 4.728], [-4.619, 4.44, 4.728], [4.609, 4.429, 4.72], [-3.076, 1.775, 4.709], [-1.528, 4.439, 4.72], [-0.007, 7.111, 4.72], [-6.156, 3.55, 5.374], [3.078, 3.547, 5.375], [-3.068, 3.549, 5.336], [-1.539, 6.214, 5.356], [-1.544, 0.879, 5.336], [0.001, 3.554, 5.374], [1.534, 6.223, 5.337], [-1.554, 0.868, 7.21], [1.53, 6.237, 7.212], [-3.052, 3.545, 7.211], [-1.537, 6.212, 7.244], [-6.162, 3.589, 7.29], [3.047, 3.522, 7.29], [0.038, 3.537, 7.289], [3.049, 5.335, 7.844], [-4.592, 2.682, 7.846], [-1.533, 2.633, 7.846], [6.123, 5.31, 7.863], [-3.049, 5.308, 7.864], [0.002, 5.356, 7.865], [1.538, 2.662, 7.922], [2.687, 5.358, 9.697], [-4.393, 2.984, 9.699], [-1.37, 2.306, 9.699], [-0.25, 0.113, 9.738], [-3.051, 5.052, 9.74], [0.227, 5.482, 9.741], [1.541, 2.664, 10.212], [4.134, 4.243, 11.115], [-1.124, 4.118, 11.118], [-6.083, 2.282, 11.114], [-3.078, 1.775, 11.278], [-3.726, 4.323, 12.301], [-0.542, 1.069, 12.3], [1.199, 5.251, 12.301], [1.54, 2.656, 13.081], [-1.537, 6.208, 13.098], [-1.033, 3.597, 13.934], [-5.674, 2.621, 13.91], [3.639, 4.416, 13.919], [-0.464, 0.871, 14.901], [0.997, 5.284, 14.902], [-3.607, 4.473, 14.903], [-1.538, 6.202, 15.729], [1.537, 2.653, 15.735], [-3.07, 1.767, 15.558], [-1.067, 3.496, 16.613], [-5.576, 2.63, 16.569], [3.569, 4.487, 16.584], [-0.509, 0.861, 17.516], [1.02, 5.308, 17.517], [-3.596, 4.431, 17.517], [-1.536, 6.149, 18.373], [1.49, 2.658, 18.38], [-3.054, 1.776, 18.305], [-1.035, 3.526, 19.349], [-5.642, 2.642, 19.23], [3.584, 4.418, 19.265], [-0.527, 0.839, 20.149], [1.045, 5.302, 20.153], [-3.614, 4.439, 20.151]]}, "structure_relaxed_in_r2scan": {"lattice_angstrom": [[6.152, 5.327, 0.0], [-7.689, 2.664, 0.0], [3.547, 0.845, 35.779]], "species": ["Mg", "Mg", "Mg", "Pd", "Pd", "Mg", "Mg", "Mg", "Pd", "Pd", "Pd", "Pd", "Si", "Si", "Si", "Si", "Si", "Si", "Si", "C", "C", "C", "C", "C", "C", "C", "Si", "Si", "Si", "Si", "Si", "Si", "Si", "C", "C", "C", "C", "C", "C", "C", "Si", "Si", "Si", "Si", "Si", "Si", "Si", "C", "C", "C", "C", "C", "C", "C", "Si", "Si", "Si", "Si", "Si", "Si", "Si", "C", "C", "C", "C", "C", "C", "C", "Si", "Si", "Si", "Si", "Si", "Si", "Si", "C", "C", "C", "C", "C", "C", "C", "Si", "Si", "Si", "Si", "Si", "Si", "Si", "C", "C", "C", "C", "C", "C", "C", "Si", "Si", "Si", "Si", "Si", "Si", "Si", "C", "C", "C", "C", "C", "C", "C", "Si", "Si", "Si", "Si", "Si", "Si", "Si", "C", "C", "C", "C", "C", "C", "C", "Si", "Si", "Si", "Si", "Si", "Si", "Mg", "Pd", "Pd", "Pd", "Pd", "Mg", "Mg", "Mg", "Pd", "Pd", "Mg", "Mg", "Mg", "Pd", "Pd", "Pd", "Mg", "Mg", "Mg", "Pd", "Pd", "Pd", "Mg", "Mg", "Mg", "Pd", "Pd", "Pd", "Mg", "Mg", "Mg", "Pd", "Pd", "Pd"], "cartesian_positions_angstrom": [[2.62, 2.671, -14.82], [-2.036, 1.773, -14.815], [-0.478, 6.26, -14.866], [4.655, 4.434, -13.983], [0.026, 3.578, -13.881], [0.72, 1.112, -12.973], [-2.449, 4.191, -12.965], [1.782, 5.423, -12.98], [-4.592, 2.701, -12.986], [2.91, 3.068, -12.305], [-1.891, 1.285, -12.306], [-0.951, 6.339, -12.338], [-4.608, 2.668, -10.574], [-3.085, 5.339, -10.39], [-1.529, 7.964, -10.395], [1.568, 2.673, -10.395], [3.096, 5.328, -10.385], [-1.543, 2.652, -10.404], [-0.014, 5.347, -10.41], [0.005, 3.555, -9.813], [-3.083, 3.551, -9.801], [-6.141, 3.548, -9.807], [1.545, 6.223, -9.811], [3.093, 3.572, -9.706], [-1.556, 6.212, -9.711], [-1.517, 0.871, -9.73], [-3.078, 3.554, -7.899], [-6.148, 3.55, -7.901], [0.002, 3.553, -7.896], [1.544, 6.218, -7.903], [3.084, 3.558, -7.837], [-1.542, 6.217, -7.841], [-1.533, 0.884, -7.849], [-1.537, 4.433, -7.255], [1.534, 4.446, -7.256], [-4.614, 4.436, -7.254], [0.008, 1.779, -7.259], [0.008, 7.105, -7.258], [-3.075, 1.78, -7.259], [4.617, 4.443, -7.217], [0.005, 1.778, -5.358], [1.534, 4.443, -5.357], [-4.614, 4.436, -5.357], [4.616, 4.442, -5.336], [-3.078, 1.778, -5.359], [-1.538, 4.435, -5.357], [0.005, 7.106, -5.359], [-6.151, 3.551, -4.723], [3.073, 3.551, -4.722], [-3.076, 3.551, -4.723], [-1.533, 6.213, -4.723], [-1.536, 0.893, -4.722], [0.001, 3.552, -4.723], [1.539, 6.216, -4.723], [-6.152, 3.552, -2.832], [3.076, 3.552, -2.832], [-3.076, 3.552, -2.832], [-1.538, 6.215, -2.832], [-1.538, 0.888, -2.832], [0.0, 3.552, -2.832], [1.538, 6.215, -2.832], [-4.614, 2.664, -2.209], [-3.076, 5.327, -2.209], [-1.538, 2.664, -2.209], [0.0, 5.327, -2.209], [0.0, 0.0, -2.209], [1.538, 2.664, -2.209], [3.076, 5.327, -2.209], [-4.614, 2.664, -0.315], [-3.076, 5.327, -0.315], [-1.538, 2.664, -0.315], [0.0, 5.327, -0.315], [0.0, 0.0, -0.315], [1.538, 2.664, -0.315], [3.076, 5.327, -0.315], [-6.152, 3.552, 0.315], [3.076, 3.552, 0.315], [-3.076, 3.552, 0.315], [-1.538, 6.215, 0.315], [-1.538, 0.888, 0.315], [0.0, 3.552, 0.315], [1.538, 6.215, 0.315], [-6.152, 3.552, 2.203], [3.076, 3.552, 2.203], [-3.076, 3.552, 2.203], [-1.538, 6.215, 2.203], [-1.538, 0.888, 2.203], [0.0, 3.552, 2.203], [1.538, 6.215, 2.203], [0.0, 1.776, 2.826], [1.538, 4.44, 2.826], [-4.614, 4.44, 2.826], [4.614, 4.44, 2.826], [-3.076, 1.776, 2.826], [-1.538, 4.44, 2.826], [0.0, 7.103, 2.826], [0.003, 1.78, 4.731], [1.539, 4.436, 4.732], [-4.619, 4.441, 4.731], [4.609, 4.432, 4.724], [-3.076, 1.776, 4.708], [-1.529, 4.44, 4.723], [-0.005, 7.111, 4.723], [-6.156, 3.55, 5.374], [3.079, 3.549, 5.376], [-3.069, 3.549, 5.332], [-1.538, 6.215, 5.353], [-1.544, 0.883, 5.333], [-0.0, 3.556, 5.376], [1.536, 6.224, 5.335], [-1.556, 0.872, 7.207], [1.533, 6.232, 7.21], [-3.06, 3.54, 7.206], [-1.539, 6.212, 7.244], [-6.161, 3.586, 7.292], [3.044, 3.523, 7.295], [0.033, 3.534, 7.295], [3.052, 5.336, 7.852], [-4.595, 2.674, 7.85], [-1.542, 2.634, 7.85], [6.118, 5.312, 7.86], [-3.052, 5.3, 7.858], [0.005, 5.356, 7.865], [1.535, 2.659, 7.928], [2.728, 5.376, 9.714], [-4.387, 2.938, 9.71], [-1.416, 2.328, 9.711], [-0.246, 0.119, 9.725], [-3.05, 5.049, 9.723], [0.23, 5.48, 9.731], [1.526, 2.664, 10.209], [4.157, 4.22, 11.122], [-1.118, 4.142, 11.124], [-6.112, 2.295, 11.121], [-3.077, 1.77, 11.362], [-3.733, 4.307, 12.271], [-0.543, 1.087, 12.275], [1.197, 5.25, 12.268], [1.535, 2.655, 13.039], [-1.553, 6.222, 13.07], [-1.037, 3.586, 13.914], [-5.658, 2.618, 13.89], [3.619, 4.458, 13.887], [-0.474, 0.861, 14.878], [0.995, 5.292, 14.87], [-3.608, 4.522, 14.869], [-1.529, 6.19, 15.715], [1.532, 2.65, 15.703], [-3.069, 1.778, 15.559], [-1.045, 3.487, 16.594], [-5.576, 2.623, 16.544], [3.58, 4.496, 16.548], [-0.509, 0.853, 17.49], [1.035, 5.31, 17.48], [-3.591, 4.439, 17.481], [-1.523, 6.134, 18.358], [1.512, 2.645, 18.356], [-3.054, 1.786, 18.3], [-1.031, 3.509, 19.337], [-5.635, 2.641, 19.198], [3.587, 4.424, 19.237], [-0.498, 0.823, 20.121], [1.044, 5.311, 20.118], [-3.617, 4.45, 20.119]]}}], "notes_on_the_results": {"notes": ["the search could add or remove atoms at the chemical potentials given, as if from a reservoir, and the interface energy includes what that gained; had the two crystals been their only source, with pure elements left over, the same cells would give 2.33 J/m², or less if those elements reacted in turn"]}, "run_times": ["structure search with the learned potential PET-MAD, 3 runs (164 to 207 atoms): 930 to 1,120 s each on 16 vCPUs (AMD EPYC).", "r²SCAN relaxation in our DFT code, 3 runs (164 to 207 atoms): 160 to 429 s each on 16 vCPUs (Intel Xeon).", "r²SCAN single point in our DFT code (172 atoms): 1,772 s on 16 vCPUs (Intel Xeon).", "r²SCAN single point in our DFT code, 2 runs (164 to 207 atoms): 198 to 262 s each on 16 vCPUs (AMD EPYC, Intel Xeon)."]}